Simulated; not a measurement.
{"material": "amorphous In₅₃Ga₁₈Zn₁₅Sn₁₄ oxide", "nominal_atomic_percent": {"Ga": 7.21, "In": 21.24, "O": 59.92, "Sn": 5.61, "Zn": 6.01}, "how_its_cells_were_made": "The learned potential PET-MAD-S 1.6 cooled 6 melts of about 100 atoms (starting temperature 3100 to 3500 K) at 69 to 76 K/ps, with its pressure corrected to DFT's, to 45% of their starting temperature, and then to 300 K in a few ps. VASP, in r²SCAN+rVV10 without spin, then relaxed each glass's atoms and volume at 0 K. Springs kept the hot anions from pairing. So fast a quench leaves more disorder than a real glass has, and the composition may really crystallise or unmix.", "cells": 6, "density": {"method": "The volume that VASP's r²SCAN+rVV10 gave after the learned potential's quench.", "known_error": "It was 4% from the measured density (root mean square) in 45 oxide glasses and dense films.", "g_per_cm3": 6.49}, "thermal_conductivity": {"method": "Calculated by the harmonic theory of Allen and Feldman, in r²SCAN+rVV10 without spin, by our plane-wave PAW DFT code. That relaxed each cell's atoms again at its volume, to 0.003 eV/Å, and found its force constants by perturbation theory, at 500 eV and Γ. They were interpolated to 4×4×4 wavevectors, with the long-ranged forces of the Born charges. A mode's diffusivity sums its couplings to the others by the heat flux, and we gave that sum's delta function a Gaussian's standard deviation of 0.98 to 1 meV, which is four spacings of the lower half of the modes. The modes have Bose–Einstein statistics, and the structure is frozen at every temperature. Anharmonicity, the long free paths of sound waves, any electrons' heat and a film's interfaces are left out.", "known_error": "It usually reads low, and it failed its check on films. For about 55 bulk oxide glasses at room temperature, it gave a median 0.8 of the measured value, and 0.65 to 1.1 for eight in ten. About a quarter of those were measured as diffusivities, which we multiplied by our own heat capacities. For 19 oxide and nitride films the median was 0.8 too, but that range was 0.5 to 1.6, and it predicted the changes between one laboratory's films no better than assuming none. In–Zn and In–Ga–Zn oxides read 0.45 to 0.75, and no oxide of Hf or Zr could be checked. Other temperatures are nearly unchecked, and the cold values can be much lower still, as Si₃N₄'s was at 100 K.", "numerical_tests": "In tests on three to fourteen oxide cells each, other k-points, a higher cutoff or HSE06 moved the value at 300 K by under 2%. Twice the atoms moved Al₂O₃'s by 2%, and SiO₂'s by −1 ± 8%. VASP's force constants, with our own sum, agreed within 3% in two cells.", "cautions": ["Some of these results are doubtful; see the notes after them."], "at_300_k_w_per_m_k": 0.815, "its_standard_error_over_the_cells": 0.01, "by_cell_at_300_k_w_per_m_k": {"1": 0.775, "2": 0.809, "3": 0.847, "4": 0.784, "5": 0.842, "6": 0.836}, "thermal_diffusivity_at_300_k_mm2_per_s": 0.32, "by_temperature_w_per_m_k": {"100 K": 0.456, "150 K": 0.601, "200 K": 0.7, "250 K": 0.768, "300 K": 0.815, "400 K": 0.872, "500 K": 0.903, "600 K": 0.921}, "notes_on_the_results": {"cautions": ["In cell 3, the Bragg reflections are near or over our limit for a glass, so there may be some crystalline order."]}}, "minimum_thermal_conductivity": {"method": "Cahill and Pohl's formula, for comparison, with the speeds of sound from Voigt's averages of VASP's r²SCAN+rVV10 elastic constants. For those a learned potential proposed how the ions follow a strain.", "known_error": "For about 75 oxides and nitrides, the value at 300 K was a median 1.0 times the measured one, and 0.7 to 1.6 for eight in ten. Such cells' Young's moduli average about a fifth under the measured ones, so the speeds are probably a tenth low.", "longitudinal_and_transverse_speeds_km_per_s": [5.22, 2.63], "at_300_k_w_per_m_k": 0.95, "at_high_temperature_w_per_m_k": 1.1}, "thermodynamics": {"method": "Our harmonic sums over the same r²SCAN+rVV10 modes of our DFT code, at constant volume.", "known_error": "They weren't checked against measurements. They leave out anharmonicity, expansion, the glass transition and the configurational entropy.", "heat_capacity_j_per_g_k": {"100 K": 0.175, "150 K": 0.255, "200 K": 0.316, "250 K": 0.361, "300 K": 0.393, "400 K": 0.433, "500 K": 0.455, "600 K": 0.469}, "vibrational_entropy_at_300_k_j_per_k_and_mole_of_atoms": 21.5, "zero_point_energy_mev_per_atom": 62.9}, "vibrations": {"method": "Our sums over the same harmonic r²SCAN+rVV10 modes and Allen–Feldman diffusivities of our DFT code, with the cells pooled. A participation ratio is 1 where all atoms share a mode's energy equally.", "known_error": "They weren't checked against measurements. In four cells of various glasses, VASP's wavenumbers agreed within about 5 cm⁻¹ (root mean square). So small a cell describes the lowest band poorly, and overstates a localised mode's participation ratio.", "columns": ["per cent of the modes", "their mean diffusivity in mm²/s", "per cent of the conductivity at 300 K", "their mean participation ratio at Γ", "per cent of the infrared intensity at Γ, by the Born charges of every cell"], "by_wavenumber_per_cm": {"0 to 50": [1.7, 0.893, 5.9, 0.15, 0.2], "50 to 100": [8.9, 0.475, 16.8, 0.28, 1.3], "100 to 150": [12.2, 0.413, 19.6, 0.32, 2.3], "150 to 200": [10.1, 0.385, 14.7, 0.37, 4.4], "200 to 250": [8.7, 0.303, 9.6, 0.39, 5.9], "250 to 300": [7.4, 0.204, 5.2, 0.36, 7.8], "300 to 350": [6.5, 0.2, 4.2, 0.28, 9.8], "350 to 400": [6.1, 0.241, 4.6, 0.26, 13.9], "400 to 450": [6.4, 0.257, 4.7, 0.26, 15.2], "450 to 500": [6.5, 0.273, 4.7, 0.27, 14.8], "500 to 550": [6.5, 0.249, 3.9, 0.27, 7.6], "550 to 600": [6.2, 0.224, 3.1, 0.23, 6.6], "600 to 650": [5.2, 0.181, 1.9, 0.18, 3.9], "650 to 700": [4.0, 0.121, 0.9, 0.12, 3.4], "700 to 750": [2.6, 0.055, 0.2, 0.06, 1.9], "750 to 800": [0.9, 0.022, 0.0, 0.03, 0.9], "800 to 850": [0.2, 0.007, 0.0, 0.02, 0.2]}}, "dielectric_response": {"method": "Perturbation theory in r²SCAN+rVV10 by our DFT code, on a shifted 2×2×2 mesh, with the ions' part from the harmonic modes at Γ. One soft mode can dominate that part in a cell, so these are medians over every cell.", "known_error": "These weren't themselves checked against measurements. In 356 oxide cells both constants were a median 2% above those of a method in VASP, whose static constant erred by about 25% against measured oxides. That one was 1.6 to 1.8 times too high for five of nine films with much La or Zr, and only 0.4 to 0.6 of the four highest measured constants, those of Nb₂O₅, SrTa₂O₆, LaLuO₃ and a bismuth borate.", "electronic_dielectric_constant": 4.29, "static_dielectric_constant": 15.1, "mean_born_charges_e": {"Ga": 2.98, "In": 3.28, "O": -2.11, "Sn": 4.02, "Zn": 2.17}}, "run_times": ["r²SCAN+rVV10 relaxation, perturbation theory with a field and Allen–Feldman sums in our DFT code, 6 runs (97 to 102 atoms): 481 to 756 s each on 16 vCPUs (AMD EPYC)."]}